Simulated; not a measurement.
{"formula": "Tl3PS4", "space_group": "Pnma", "property": "an insulator's quasiparticle gap, with spin–orbit coupling", "method": {"name": "G₀W₀ with spin–orbit coupling, starting from the crystal as relaxed in r²SCAN+rVV10", "program": "dft", "run_in": "G₀W₀ with spin–orbit coupling", "as_run": ["G₀W₀ from r²SCAN, by the DFT code, on the structure that r²SCAN+rVV10 relaxed in the DFT code, with the screening's full dependence on frequency and without phonons. Each band edge is then moved as spin–orbit coupling moves it in r²SCAN."], "by_quantity": ["band gap, least direct gap: G₀W₀ from r²SCAN, plus r²SCAN's shift by spin–orbit coupling"], "in_general": "One step of many-body perturbation theory corrects the band edges, usually r²SCAN's. With elements beyond Ni, each then moves as spin–orbit coupling moves it in r²SCAN. Excitons and phonons are left out. On 23 heavy-atom crystals it missed measured gaps by 0.2 eV on average and 0.9 at worst, mostly too wide. Beyond those, CsF's was 0.8 too narrow. Copper's filled d levels make gaps about 1 eV too narrow, probably partly because our basis is incomplete. The DFT code calculates the quasiparticle levels, and r²SCAN's with and without the coupling. Our own scripts extrapolate the first in plane waves and k-points, interpolate them onto the crystal's denser bands, and add the coupling's effect.", "caveats": ["No parameter was fitted to measurement, but r²SCAN is G₀W₀'s usual start here because it came nearest to measured gaps in tests, which may have included this crystal."]}, "notes": ["G₀W₀ from r²SCAN, by the DFT code, on the structure that r²SCAN+rVV10 relaxed in the DFT code, with the screening's full dependence on frequency and without phonons. Each band edge is then moved as spin–orbit coupling moves it in r²SCAN."], "caution": "Some of these results are doubtful; see the notes after them.", "structure": {"cell": {"a": 8.758, "b": 10.754, "c": 8.992}, "sites": [["Tl", "4c", 0.1172, 0.25, 0.1114], ["Tl", "8d", 0.0571, 0.5474, 0.3029], ["P", "4c", 0.2222, 0.25, 0.5284], ["S", "4c", 0.0068, 0.25, 0.4396], ["S", "4c", 0.2003, 0.25, 0.7576], ["S", "8d", 0.161, 0.5939, 0.9659]], "relaxed_in": "r²SCAN+rVV10", "starting_structure": "a measured one from the Crystallography Open Database"}, "values": {"band_gap_by_G₀W₀_plus_r²SCAN's_shift_by_spin–orbit_coupling_in_eV": 2.93, "least_direct_gap_by_G₀W₀_plus_r²SCAN's_shift_by_spin–orbit_coupling_in_eV": 2.95, "excess_of_the_least_direct_gap_over_the_band_gap_by_G₀W₀_plus_r²SCAN's_shift_by_spin–orbit_coupling_in_eV": 0.02}, "notes_on_the_results": {"notes": ["Band gap in G₀W₀, with spin–orbit coupling: 2.93 eV, indirect, from Γ to the zone-boundary point k = (0.5, 0, 0). The least direct gap is 2.95 eV, at a point near k = (0, 0, 0.17). Other k-points, in another valley or along a flat band, lie so near an edge in energy that whether the gap is direct is too close to tell. Taken at face value, the valence band is 0.04 eV lower at the zone-boundary point k = (0, 0, 0.5) than at Γ, and the conduction band is 0.02 eV higher at a point near k = (0, 0, 0.17) than at the zone-boundary point k = (0.5, 0, 0). Here k is in the reciprocal axes of the conventional cell. Without the coupling the band gap is 3.12 eV. The steps and the error that follow are of that gap.", "In r²SCAN without rVV10, G₀W₀'s two edge states lie 2.24 eV apart. With bare exact exchange in place of r²SCAN's exchange and correlation they would lie 7.7 eV apart, so screening takes back 4.6 eV. The quasiparticles' weights Z are 0.77 at the top and 0.80 at the bottom.", "Convergence: 8 k-points, with the screening and the empty bands cut off at 100 eV, give an unconverged 2.94 eV. Extrapolating the mesh, from 4 and 8 points, changes that by −0.01 eV. Extrapolating the basis, by runs with harder PAW files and cutoffs of up to 260 eV on a coarser mesh, and by a remainder that is fitted to higher cutoffs in small cells, changes it by +0.19 eV. An edge lies between the mesh's points, where the correction is interpolated. The numerical error is about ±0.06 eV, mostly from the basis."], "on_the_method": {"caveats": ["An edge lies between the mesh's points, where the correction is interpolated. The numerical error is about ±0.06 eV, mostly from the basis."], "uncertainty_of_the_calculation": {"band gap": "0.06 eV"}}}, "run_times": {"this_calculation": ["G₀W₀@r²SCAN quasiparticle energies with their ground state, 2 runs (32 atoms): 23 s (1 k-point, 2,253 bands, 105 eV screening cutoff) and 2.0 min (4 k-points, 2,059 bands, 100 eV screening cutoff) on 16 vCPUs.", "G₀W₀@r²SCAN quasiparticle energies with their ground state, 3 runs (32 atoms): from 50 s (1 k-point, 4,260 bands, 165 eV screening cutoff) to 2.5 min (1 k-point, 8,247 bands, 260 eV screening cutoff) on 60 vCPUs (AMD EPYC), summing to 4.6 min.", "G₀W₀@r²SCAN quasiparticle energies with their ground state (32 atoms, 1 k-point, 2,059 bands, 100 eV screening cutoff): 45 s on 4 vCPUs (AMD EPYC).", "r²SCAN single point (32 atoms, 3×3×3 k-mesh): 20 s on 4 vCPUs (AMD EPYC).", "r²SCAN single point (32 atoms, 54 k-points): 8 s on 16 vCPUs (AMD EPYC).", "r²SCAN single point with band energies, 3 runs (32 atoms, 3×3×3 k-mesh): from 11 s (bands at 17 k-points) to 36 s (bands at 48 k-points) on 16 vCPUs, summing to 64 s.", "r²SCAN+SOC single point with band energies (32 atoms, 3×3×3 k-mesh, with a search for the band edges over many further k-points): 51 s on 16 vCPUs (AMD EPYC).", "r²SCAN+rVV10 single point with band energies (32 atoms, 3×3×3 k-mesh, bands at 2 k-points): 6 s on 16 vCPUs (AMD EPYC).", "Together these used 5.9 vCPU-hours."]}}